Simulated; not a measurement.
{"formula": "Mg(OH)F", "space_group": "P2_12_12_1", "property": "band gap", "method": {"name": "HSE06, without phonons or spin–orbit coupling, but for the values that name the coupling", "program": "dft"}, "notes": ["HSE06's band edges were sought on its k-mesh, at points where the ground state's bands lie at or near their edges, and where its own levels pointed to a narrower gap. So a place that symmetry doesn't fix is usually taken from those bands, and is only rough.", "Coordinates of k are in the reciprocal axes of the conventional cell."], "values": {"band_gap_eV": 7.7, "gap_type": "indirect", "valence_top_at": "near k = (0, 0.33, 0)", "conduction_bottom_at": "Γ", "least_direct_gap_eV": 7.74, "least_direct_gap_at": "Γ", "band_gap_with_spin_orbit_eV": 7.7}, "structure": {"cell": {"a": 4.546, "b": 5.014, "c": 6.098}, "sites": [["Mg", "4a", 0.2427, 0.0046, 0.1248], ["O", "4a", 0.0002, 0.3511, 0.1231], ["H", "4a", 0.17, 0.468, 0.1226], ["F", "4a", -0.0042, 0.3332, 0.6261]], "relaxed_in": "r²SCAN", "starting_structure": "a calculated one from the Open Quantum Materials Database"}, "ground_state": {"method": "r²SCAN", "program": "dft", "energy_above_hull_meV_per_atom": 0, "band_gap_eV": 6.5, "magnetic_order": "none"}, "notes_on_the_results": {"notes": ["Spin–orbit coupling doesn't change the gap in r²SCAN on this structure, and so is taken not to change HSE06's."], "on_the_method": {"known_error": "In our tests on 19 crystals other than halides to which it gave over 6 eV, HSE06 missed the measured gap, mostly an edge of absorption, by 0.65 eV on average, and was usually too narrow."}}, "run_times": {"this_property": ["HSE06 single point with band energies (16 atoms, 32 k-points, bands at 1 k-point): 10 s on 16 vCPUs (Intel Xeon).", "r²SCAN+SOC single point with band energies (16 atoms, 72 k-points, with a search for the band edges over many further k-points): 31 s on 16 vCPUs (Intel Xeon).", "Together these used 11 vCPU-minutes.", "Of these, the runs added for a study of the band edges with spin–orbit coupling (methods run: r²SCAN+SOC) used 8.3 vCPU-minutes.", "A calculation may also rest on runs that weren't added for it."]}}